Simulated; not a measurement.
{"material": "monolayer SnO on VSe₂", "family": "contacts to monolayer semiconductors", "design": {"channel": "SnO", "contact": "VSe2", "face": null}, "system": "monolayer SnO on VSe₂", "channel": "SnO", "contact": "VSe₂", "contact_structure": "1T", "contact_face": "(0001)", "method": "One unstrained sheet on a slab of the contact, relaxed in r²SCAN+rVV10 by our DFT code, with 0.1 eV of Gaussian smearing, from a structure that the learned potential PET-MAD had chosen and relaxed. The free sheet's HSE06 band edges, with spin–orbit shifts from r²SCAN in VASP, are placed by the electrostatic potential at the sheet's innermost atoms. The values are the cells' weighted mean.", "check_against_measurements": {"summary": "Against published spectra of 18 monolayers on clean conductors (such as those of Bruix et al.), hole barriers were 0.20 eV off (root mean square, and 0.64 at worst), and the change from one channel to another 0.13 eV off, while three monolayer transistors' electron barriers (Xing et al. and Liu et al.) were 0.16 to 0.63 eV under the calculated ones. The change from one contact to another is much less sure: in those spectra it was 0.23 eV off, no better than predicting no change (0.20), and in devices, mostly of thicker flakes that were calculated as one sheet, it was 0.34 eV off against 0.42, a gain that rests on one laboratory's series, with only 5 of 14 large calculated changes measured at half their size or more. One more measured contact gave no result, as its relaxation didn't settle. A later comparison, with one spectrum each of MoSSe, WSSe, PtTe₂, phosphorene, arsenene and PbI₂ (such as that of Sakano et al.), was worse: their hole barriers were 0.38 eV off (0.73 for phosphorene), and a change of channel 0.41 eV, against 0.73 for predicting none. Beyond those, only the dichalcogenides of Mo and W, PtSe₂, InSe and GaSe were compared. The other properties, the metallic compounds and most of the other contacts weren't.", "properties": {"electron barrier": {"bar": "missed, with an error of 0.23 eV in a change of contact in spectra, against 0.20 for predicting no change, though it met the bar in devices and, over all the spectra, for a change of channel", "least_change_taken_as_resolved": "0.45 eV"}, "hole barrier": {"bar": "missed, with an error of 0.23 eV in a change of contact in spectra, against 0.20 for predicting no change, though it met the bar in devices and, over all the spectra, for a change of channel", "least_change_taken_as_resolved": "0.45 eV"}}, "failed": {"a barrier's change between two contacts, against spectra": "an error in a change of 0.23 eV, against a bar of 0.40 and 0.20 for predicting no change, though it beat that against devices"}}, "limits": "This is an ideal, clean and static contact to an undoped sheet, unlike a metal that is evaporated straight onto one. The free sheet's edges are moved rigidly, which leaves out the contact's screening of the gap and the mixing of their states. Barriers read from transistors can be far lower. Only pure Fe, Co and Ni have spin, and no charge density wave is looked for, though a contact's free top layer can relax into one. The sheet can shift one thin slab's work function by up to about 0.3 eV.", "definitions": "The electron barrier is the sheet's conduction edge less the Fermi level, and the hole barrier the Fermi level less its valence edge. The spacing is between the two facing planes of atoms. The work of separation parts the two without letting either relax.", "free_sheet": {"structure": "litharge type", "lattice_A": [3.755, 3.755], "ionisation_energy_eV": 6.131, "electron_affinity_eV": 2.143}, "values": {"electron_barrier_eV": 2.717, "hole_barrier_eV": 1.271, "work_function_of_slab_underside_eV": 5.214, "vacuum_level_change_on_adding_sheet_eV": -0.324, "rigid_work_of_separation_J_per_m2": 0.239, "spacing_between_outer_planes_A": 3.606}, "cells": [{"contact_thickness": "2 layers", "contact_strains": [0.0203, -0.0121], "area_A2": 155.09, "weight": 0.731, "values": {"electron_barrier_eV": 2.702, "hole_barrier_eV": 1.287, "work_function_of_slab_underside_eV": 5.23, "vacuum_level_change_on_adding_sheet_eV": -0.357, "rigid_work_of_separation_J_per_m2": 0.24, "spacing_between_outer_planes_A": 3.601}, "largest_force_eV_per_A": 0.031, "structure_from_learned_potential": {"cell_A": [[3.755, 11.265, 0.0], [-11.265, 7.51, 0.0], [0.0, 0.0, 29.306]], "symbols": ["Sn", "Sn", "O", "O", "Sn", "Sn", "O", "O", "Sn", "Sn", "O", "O", "Sn", "Sn", "O", "O", "Sn", "Sn", "O", "O", "Sn", "Sn", "O", "O", "Sn", "Sn", "O", "O", "Sn", "Sn", "O", "O", "Sn", "Sn", "O", "O", "Sn", "Sn", "O", "O", "Sn", "Sn", "O", "O", "Se", "Se", "Se", "Se", "Se", "Se", "Se", "Se", "Se", "Se", "Se", "Se", "Se", "Se", "Se", "Se", "V", "V", "V", "V", "V", "V", "V", "V", "V", "V", "V", "V", "V", "V", "V", "V", "Se", "Se", "Se", "Se", "Se", "Se", "Se", "Se", "Se", "Se", "Se", "Se", "Se", "Se", "Se", "Se", "Se", "Se", "Se", "Se", "Se", "Se", "Se", "Se", "Se", "Se", "Se", "Se", "Se", "Se", "Se", "Se", "V", "V", "V", "V", "V", "V", "V", "V", "V", "V", "V", "V", "V", "V", "V", "V", "Se", "Se", "Se", "Se", "Se", "Se", "Se", "Se", "Se", "Se", "Se", "Se", "Se", "Se", "Se", "Se"], "positions_A": [[-10.375, 21.324, 22.292], [-8.498, 23.196, 19.925], [-10.372, 23.201, 21.116], [-8.504, 21.317, 21.113], [-10.372, 25.082, 22.279], [-8.481, 26.954, 19.927], [-10.372, 26.959, 21.098], [-8.498, 25.076, 21.109], [-10.372, 28.833, 22.274], [-8.479, 30.708, 19.924], [-10.373, 30.708, 21.091], [-8.493, 28.834, 21.112], [-6.632, 17.551, 22.292], [-4.751, 19.417, 19.94], [-6.634, 19.427, 21.116], [-4.749, 17.546, 21.127], [-6.632, 21.302, 22.293], [-4.767, 23.185, 19.947], [-6.636, 23.186, 21.134], [-4.755, 21.304, 21.121], [-6.635, 25.064, 22.306], [-4.771, 26.948, 19.948], [-6.632, 26.95, 21.151], [-4.762, 25.067, 21.132], [-6.629, 28.833, 22.306], [-4.759, 30.704, 19.933], [-6.624, 30.71, 21.134], [-4.759, 28.827, 21.127], [-2.861, 13.804, 22.274], [-0.974, 15.689, 19.922], [-2.863, 15.68, 21.098], [-0.982, 13.813, 21.11], [-2.859, 17.551, 22.282], [-0.987, 19.448, 19.921], [-2.869, 19.433, 21.117], [-0.985, 17.568, 21.105], [-2.87, 21.311, 22.286], [-0.997, 23.195, 19.92], [-2.881, 23.191, 21.112], [-0.994, 21.324, 21.113], [-2.875, 25.064, 22.289], [-0.998, 26.937, 19.93], [-2.884, 26.943, 21.113], [-0.997, 25.068, 21.118], [0.656, 9.837, 16.387], [0.431, 6.55, 16.381], [0.203, 3.264, 16.364], [-0.027, -0.023, 16.337], [-2.194, 11.718, 16.353], [-2.424, 8.434, 16.367], [-2.65, 5.148, 16.38], [-2.873, 1.862, 16.392], [-4.986, 13.605, 16.311], [-5.227, 10.313, 16.319], [-5.472, 7.025, 16.33], [-5.712, 3.738, 16.342], [-7.768, 15.472, 16.31], [-8.006, 12.195, 16.297], [-8.253, 8.917, 16.296], [-8.499, 5.631, 16.303], [-1.293, 9.996, 14.828], [-1.529, 6.713, 14.834], [-1.762, 3.427, 14.836], [1.76, 11.405, 14.831], [-4.111, 11.881, 14.774], [-4.344, 8.589, 14.788], [-4.575, 5.298, 14.805], [-1.055, 13.277, 14.82], [-6.919, 13.762, 14.742], [-7.153, 10.472, 14.744], [-7.392, 7.187, 14.753], [-3.875, 15.168, 14.764], [1.527, 8.121, 14.818], [1.292, 4.844, 14.801], [-10.21, 9.076, 14.778], [-6.688, 17.054, 14.755], [-0.422, 8.281, 13.286], [-0.662, 4.999, 13.283], [-0.902, 1.717, 13.274], [2.616, 9.699, 13.258], [-3.217, 10.153, 13.254], [-3.455, 6.865, 13.266], [-3.694, 3.58, 13.278], [-0.18, 11.563, 13.285], [-6.038, 12.042, 13.209], [-6.269, 8.752, 13.217], [-6.502, 5.464, 13.231], [-2.98, 13.442, 13.243], [-8.881, 13.925, 13.242], [-9.111, 10.643, 13.23], [-9.337, 7.358, 13.219], [-5.808, 15.334, 13.21], [0.704, 9.856, 10.097], [0.469, 6.571, 10.097], [0.235, 3.286, 10.097], [0.0, 0.0, 10.097], [-2.112, 11.734, 10.097], [-2.347, 8.448, 10.097], [-2.582, 5.163, 10.097], [-2.816, 1.877, 10.097], [-4.928, 13.611, 10.097], [-5.163, 10.326, 10.097], [-5.398, 7.04, 10.097], [-5.632, 3.755, 10.097], [-7.744, 15.489, 10.097], [-7.979, 12.203, 10.097], [-8.214, 8.918, 10.097], [-8.448, 5.632, 10.097], [-1.252, 10.013, 8.553], [-1.486, 6.728, 8.553], [-1.721, 3.442, 8.553], [1.799, 11.421, 8.553], [-4.068, 11.89, 8.553], [-4.302, 8.605, 8.553], [-4.537, 5.319, 8.553], [-1.017, 13.298, 8.553], [-6.884, 13.768, 8.553], [-7.119, 10.482, 8.553], [-7.353, 7.197, 8.553], [-3.833, 15.176, 8.553], [1.564, 8.136, 8.553], [1.33, 4.85, 8.553], [-10.169, 9.074, 8.553], [-6.649, 17.053, 8.553], [-0.391, 8.292, 7.0], [-0.626, 5.006, 7.0], [-0.86, 1.721, 7.0], [2.66, 9.7, 7.0], [-3.207, 10.169, 7.0], [-3.442, 6.884, 7.0], [-3.677, 3.598, 7.0], [-0.156, 11.578, 7.0], [-6.023, 12.047, 7.0], [-6.258, 8.761, 7.0], [-6.493, 5.476, 7.0], [-2.973, 13.455, 7.0], [-8.84, 13.924, 7.0], [-9.074, 10.639, 7.0], [-9.309, 7.353, 7.0], [-5.789, 15.332, 7.0]]}, "structure_after_dft": {"cell_A": [[3.755, 11.265, 0.0], [-11.265, 7.51, 0.0], [0.0, 0.0, 29.306]], "symbols": ["Sn", "Sn", "O", "O", "Sn", "Sn", "O", "O", "Sn", "Sn", "O", "O", "Sn", "Sn", "O", "O", "Sn", "Sn", "O", "O", "Sn", "Sn", "O", "O", "Sn", "Sn", "O", "O", "Sn", "Sn", "O", "O", "Sn", "Sn", "O", "O", "Sn", "Sn", "O", "O", "Sn", "Sn", "O", "O", "Se", "Se", "Se", "Se", "Se", "Se", "Se", "Se", "Se", "Se", "Se", "Se", "Se", "Se", "Se", "Se", "V", "V", "V", "V", "V", "V", "V", "V", "V", "V", "V", "V", "V", "V", "V", "V", "Se", "Se", "Se", "Se", "Se", "Se", "Se", "Se", "Se", "Se", "Se", "Se", "Se", "Se", "Se", "Se", "Se", "Se", "Se", "Se", "Se", "Se", "Se", "Se", "Se", "Se", "Se", "Se", "Se", "Se", "Se", "Se", "V", "V", "V", "V", "V", "V", "V", "V", "V", "V", "V", "V", "V", "V", "V", "V", "Se", "Se", "Se", "Se", "Se", "Se", "Se", "Se", "Se", "Se", "Se", "Se", "Se", "Se", "Se", "Se"], "positions_A": [[-10.387, 21.331, 22.294], [-8.495, 23.19, 19.945], [-10.372, 23.204, 21.113], [-8.507, 21.312, 21.128], [-10.38, 25.09, 22.271], [-8.476, 26.946, 19.931], [-10.369, 26.96, 21.079], [-8.497, 25.072, 21.112], [-10.373, 28.838, 22.253], [-8.468, 30.706, 19.919], [-10.366, 30.709, 21.063], [-8.49, 28.83, 21.095], [-6.63, 17.541, 22.294], [-4.769, 19.419, 19.942], [-6.638, 19.421, 21.126], [-4.753, 17.543, 21.11], [-6.634, 21.296, 22.308], [-4.782, 23.181, 19.956], [-6.637, 23.181, 21.153], [-4.762, 21.298, 21.119], [-6.638, 25.064, 22.316], [-4.78, 26.945, 19.961], [-6.633, 26.946, 21.157], [-4.767, 25.061, 21.128], [-6.638, 28.831, 22.312], [-4.764, 30.7, 19.956], [-6.625, 30.708, 21.144], [-4.762, 28.82, 21.136], [-2.858, 13.806, 22.25], [-0.968, 15.694, 19.912], [-2.86, 15.682, 21.07], [-0.977, 13.815, 21.083], [-2.859, 17.554, 22.258], [-0.985, 19.45, 19.905], [-2.871, 19.434, 21.082], [-0.984, 17.572, 21.082], [-2.867, 21.308, 22.266], [-0.997, 23.196, 19.907], [-2.883, 23.187, 21.089], [-0.992, 21.324, 21.087], [-2.873, 25.057, 22.278], [-1.004, 26.935, 19.923], [-2.884, 26.936, 21.104], [-0.996, 25.064, 21.099], [0.66, 9.84, 16.384], [0.434, 6.55, 16.375], [0.207, 3.262, 16.353], [-0.021, -0.023, 16.324], [-2.203, 11.724, 16.345], [-2.431, 8.441, 16.363], [-2.652, 5.155, 16.376], [-2.872, 1.866, 16.383], [-4.99, 13.606, 16.3], [-5.233, 10.313, 16.31], [-5.476, 7.023, 16.317], [-5.719, 3.739, 16.328], [-7.763, 15.469, 16.296], [-8.003, 12.191, 16.279], [-8.251, 8.914, 16.278], [-8.5, 5.631, 16.288], [-1.292, 10.003, 14.829], [-1.527, 6.727, 14.834], [-1.756, 3.439, 14.831], [1.768, 11.409, 14.825], [-4.123, 11.883, 14.756], [-4.352, 8.587, 14.773], [-4.578, 5.292, 14.794], [-1.055, 13.275, 14.814], [-6.92, 13.759, 14.725], [-7.154, 10.467, 14.724], [-7.396, 7.183, 14.732], [-3.886, 15.169, 14.742], [1.534, 8.119, 14.811], [1.295, 4.842, 14.788], [-10.209, 9.076, 14.761], [-6.689, 17.055, 14.738], [-0.424, 8.284, 13.281], [-0.668, 5.004, 13.276], [-0.91, 1.72, 13.262], [2.606, 9.7, 13.246], [-3.217, 10.151, 13.246], [-3.454, 6.863, 13.258], [-3.694, 3.578, 13.268], [-0.181, 11.561, 13.278], [-6.042, 12.038, 13.19], [-6.271, 8.747, 13.198], [-6.503, 5.459, 13.212], [-2.981, 13.438, 13.23], [-8.892, 13.926, 13.227], [-9.12, 10.642, 13.212], [-9.346, 7.357, 13.2], [-5.816, 15.331, 13.192], [0.704, 9.856, 10.114], [0.469, 6.571, 10.114], [0.235, 3.286, 10.114], [0.0, 0.0, 10.114], [-2.112, 11.734, 10.114], [-2.347, 8.448, 10.114], [-2.582, 5.163, 10.114], [-2.816, 1.877, 10.114], [-4.928, 13.611, 10.114], [-5.163, 10.326, 10.114], [-5.398, 7.04, 10.114], [-5.632, 3.755, 10.114], [-7.744, 15.489, 10.114], [-7.979, 12.203, 10.114], [-8.214, 8.918, 10.114], [-8.448, 5.632, 10.114], [-1.252, 10.013, 8.572], [-1.486, 6.728, 8.572], [-1.721, 3.442, 8.572], [1.799, 11.421, 8.572], [-4.068, 11.89, 8.572], [-4.302, 8.605, 8.572], [-4.537, 5.319, 8.572], [-1.017, 13.298, 8.572], [-6.884, 13.768, 8.572], [-7.119, 10.482, 8.572], [-7.353, 7.197, 8.572], [-3.833, 15.176, 8.572], [1.564, 8.136, 8.572], [1.33, 4.85, 8.572], [-10.169, 9.074, 8.572], [-6.649, 17.053, 8.572], [-0.391, 8.292, 7.016], [-0.626, 5.006, 7.016], [-0.86, 1.721, 7.016], [2.66, 9.7, 7.016], [-3.207, 10.169, 7.016], [-3.442, 6.884, 7.016], [-3.677, 3.598, 7.016], [-0.156, 11.578, 7.016], [-6.023, 12.047, 7.016], [-6.258, 8.761, 7.016], [-6.493, 5.476, 7.016], [-2.973, 13.455, 7.016], [-8.84, 13.924, 7.016], [-9.074, 10.639, 7.016], [-9.309, 7.353, 7.016], [-5.789, 15.332, 7.016]]}}, {"contact_thickness": "2 layers", "contact_strains": [0.0079, -0.0302], "area_A2": 140.99, "weight": 0.269, "values": {"electron_barrier_eV": 2.759, "hole_barrier_eV": 1.229, "work_function_of_slab_underside_eV": 5.17, "vacuum_level_change_on_adding_sheet_eV": -0.235, "rigid_work_of_separation_J_per_m2": 0.234, "spacing_between_outer_planes_A": 3.619}, "largest_force_eV_per_A": 0.035, "structure_from_learned_potential": {"cell_A": [[3.755, 11.265, 0.0], [-11.265, 3.755, 0.0], [0.0, 0.0, 29.48]], "symbols": ["Sn", "Sn", "O", "O", "Sn", "Sn", "O", "O", "Sn", "Sn", "O", "O", "Sn", "Sn", "O", "O", "Sn", "Sn", "O", "O", "Sn", "Sn", "O", "O", "Sn", "Sn", "O", "O", "Sn", "Sn", "O", "O", "Sn", "Sn", "O", "O", "Sn", "Sn", "O", "O", "Se", "Se", "Se", "Se", "Se", "Se", "Se", "Se", "Se", "Se", "Se", "Se", "Se", "Se", "Se", "V", "V", "V", "V", "V", "V", "V", "V", "V", "V", "V", "V", "V", "V", "V", "Se", "Se", "Se", "Se", "Se", "Se", "Se", "Se", "Se", "Se", "Se", "Se", "Se", "Se", "Se", "Se", "Se", "Se", "Se", "Se", "Se", "Se", "Se", "Se", "Se", "Se", "Se", "Se", "Se", "Se", "V", "V", "V", "V", "V", "V", "V", "V", "V", "V", "V", "V", "V", "V", "V", "Se", "Se", "Se", "Se", "Se", "Se", "Se", "Se", "Se", "Se", "Se", "Se", "Se", "Se", "Se"], "positions_A": [[-16.024, 13.37, 22.476], [-14.174, 15.253, 20.106], [-16.024, 15.256, 21.327], [-14.158, 13.375, 21.289], [-16.019, 17.14, 22.48], [-14.164, 19.018, 20.1], [-16.018, 19.025, 21.32], [-14.16, 17.137, 21.285], [-16.016, 20.908, 22.47], [-14.14, 22.774, 20.101], [-16.016, 22.786, 21.291], [-14.149, 20.897, 21.288], [-12.271, 13.381, 22.442], [-10.393, 15.26, 20.08], [-12.282, 15.258, 21.262], [-10.391, 13.393, 21.274], [-12.275, 17.129, 22.442], [-10.395, 18.999, 20.084], [-12.279, 19.006, 21.266], [-10.393, 17.131, 21.277], [-12.268, 20.875, 22.452], [-10.409, 22.761, 20.098], [-12.274, 22.76, 21.296], [-10.394, 20.879, 21.271], [-8.51, 9.648, 22.447], [-6.606, 11.507, 20.101], [-8.503, 11.52, 21.255], [-6.628, 9.633, 21.29], [-8.504, 13.392, 22.435], [-6.601, 15.268, 20.102], [-8.501, 15.266, 21.252], [-6.618, 13.39, 21.284], [-8.505, 17.137, 22.437], [-6.612, 19.025, 20.092], [-8.507, 19.013, 21.259], [-6.62, 17.15, 21.282], [-8.51, 20.891, 22.434], [-6.633, 22.786, 20.08], [-8.521, 22.773, 21.264], [-6.632, 20.91, 21.267], [0.733, 9.807, 16.449], [0.475, 6.548, 16.453], [0.212, 3.294, 16.461], [-0.044, 0.042, 16.47], [-1.995, 11.56, 16.457], [-2.247, 8.313, 16.45], [-2.508, 5.062, 16.446], [-2.766, 1.804, 16.447], [-4.775, 13.306, 16.515], [-5.016, 10.052, 16.513], [-5.26, 6.796, 16.501], [-5.504, 3.544, 16.475], [-7.802, 11.809, 16.487], [-8.045, 8.554, 16.505], [-8.289, 5.297, 16.515], [-1.173, 9.875, 14.871], [-1.425, 6.619, 14.871], [-1.682, 3.368, 14.873], [1.82, 11.378, 14.877], [-3.927, 11.624, 14.933], [-4.18, 8.378, 14.922], [-4.432, 5.129, 14.9], [-4.681, 1.871, 14.88], [-6.685, 13.37, 14.928], [-6.935, 10.118, 14.941], [-7.184, 6.864, 14.947], [-7.432, 3.61, 14.942], [1.574, 8.118, 14.889], [1.328, 4.856, 14.904], [-10.187, 5.355, 14.917], [-0.328, 8.189, 13.312], [-0.573, 4.932, 13.318], [-0.822, 1.676, 13.326], [2.684, 9.683, 13.335], [-3.102, 9.945, 13.344], [-3.348, 6.695, 13.333], [-3.594, 3.442, 13.32], [-0.084, 11.448, 13.311], [-5.843, 11.683, 13.373], [-6.099, 8.433, 13.374], [-6.355, 5.183, 13.366], [-2.853, 13.196, 13.353], [-8.831, 10.179, 13.348], [-9.084, 6.923, 13.36], [-9.341, 3.671, 13.367], [0.751, 9.763, 10.138], [0.501, 6.508, 10.138], [0.25, 3.254, 10.138], [0.0, 0.0, 10.138], [-2.003, 11.515, 10.138], [-2.253, 8.261, 10.138], [-2.503, 5.006, 10.138], [-2.754, 1.752, 10.138], [-4.756, 13.267, 10.138], [-5.006, 10.013, 10.138], [-5.257, 6.759, 10.138], [-5.507, 3.504, 10.138], [-7.76, 11.765, 10.138], [-8.01, 8.511, 10.138], [-8.261, 5.257, 10.138], [-1.168, 9.846, 8.571], [-1.418, 6.592, 8.571], [-1.669, 3.338, 8.571], [1.836, 11.348, 8.571], [-3.922, 11.598, 8.571], [-4.172, 8.344, 8.571], [-4.422, 5.09, 8.571], [-4.673, 1.836, 8.571], [-6.675, 13.351, 8.571], [-6.926, 10.096, 8.571], [-7.176, 6.842, 8.571], [-7.426, 3.588, 8.571], [1.585, 8.094, 8.571], [1.335, 4.84, 8.571], [-10.18, 5.34, 8.571], [-0.334, 8.177, 7.0], [-0.584, 4.923, 7.0], [-0.834, 1.669, 7.0], [2.67, 9.679, 7.0], [-3.087, 9.93, 7.0], [-3.338, 6.675, 7.0], [-3.588, 3.421, 7.0], [-0.083, 11.432, 7.0], [-5.841, 11.682, 7.0], [-6.091, 8.428, 7.0], [-6.342, 5.173, 7.0], [-2.837, 13.184, 7.0], [-8.845, 10.18, 7.0], [-9.095, 6.926, 7.0], [-9.346, 3.671, 7.0]]}, "structure_after_dft": {"cell_A": [[3.755, 11.265, 0.0], [-11.265, 3.755, 0.0], [0.0, 0.0, 29.48]], "symbols": ["Sn", "Sn", "O", "O", "Sn", "Sn", "O", "O", "Sn", "Sn", "O", "O", "Sn", "Sn", "O", "O", "Sn", "Sn", "O", "O", "Sn", "Sn", "O", "O", "Sn", "Sn", "O", "O", "Sn", "Sn", "O", "O", "Sn", "Sn", "O", "O", "Sn", "Sn", "O", "O", "Se", "Se", "Se", "Se", "Se", "Se", "Se", "Se", "Se", "Se", "Se", "Se", "Se", "Se", "Se", "V", "V", "V", "V", "V", "V", "V", "V", "V", "V", "V", "V", "V", "V", "V", "Se", "Se", "Se", "Se", "Se", "Se", "Se", "Se", "Se", "Se", "Se", "Se", "Se", "Se", "Se", "Se", "Se", "Se", "Se", "Se", "Se", "Se", "Se", "Se", "Se", "Se", "Se", "Se", "Se", "Se", "V", "V", "V", "V", "V", "V", "V", "V", "V", "V", "V", "V", "V", "V", "V", "Se", "Se", "Se", "Se", "Se", "Se", "Se", "Se", "Se", "Se", "Se", "Se", "Se", "Se", "Se"], "positions_A": [[-16.02, 13.367, 22.466], [-14.174, 15.246, 20.093], [-16.019, 15.245, 21.304], [-14.155, 13.369, 21.268], [-16.024, 17.13, 22.458], [-14.167, 19.01, 20.1], [-16.021, 19.015, 21.303], [-14.159, 17.126, 21.267], [-16.03, 20.903, 22.45], [-14.141, 22.764, 20.107], [-16.019, 22.784, 21.278], [-14.152, 20.887, 21.285], [-12.263, 13.38, 22.417], [-10.388, 15.259, 20.055], [-12.277, 15.253, 21.228], [-10.385, 13.391, 21.243], [-12.268, 17.118, 22.421], [-10.394, 19.002, 20.076], [-12.275, 18.998, 21.252], [-10.383, 17.125, 21.249], [-12.268, 20.864, 22.449], [-10.414, 22.753, 20.099], [-12.27, 22.75, 21.297], [-10.391, 20.871, 21.264], [-8.514, 9.65, 22.431], [-6.601, 11.488, 20.086], [-8.499, 11.513, 21.228], [-6.625, 9.623, 21.282], [-8.496, 13.391, 22.4], [-6.588, 15.256, 20.068], [-8.486, 15.258, 21.205], [-6.611, 13.376, 21.241], [-8.492, 17.13, 22.398], [-6.606, 19.03, 20.068], [-8.496, 19.011, 21.227], [-6.614, 17.142, 21.226], [-8.502, 20.886, 22.415], [-6.632, 22.783, 20.062], [-8.516, 22.768, 21.241], [-6.628, 20.909, 21.239], [0.675, 9.898, 16.446], [0.502, 6.57, 16.405], [0.178, 3.264, 16.431], [-0.091, 0.103, 16.423], [-1.971, 11.581, 16.409], [-2.259, 8.29, 16.438], [-2.546, 5.134, 16.422], [-2.841, 1.92, 16.471], [-4.783, 13.281, 16.525], [-5.048, 10.106, 16.471], [-5.3, 6.903, 16.517], [-5.548, 3.631, 16.474], [-7.868, 11.925, 16.514], [-8.09, 8.647, 16.51], [-8.244, 5.323, 16.481], [-1.234, 9.733, 14.87], [-1.278, 6.537, 14.882], [-1.8, 3.481, 14.843], [1.612, 11.616, 14.815], [-3.812, 11.517, 14.95], [-4.196, 8.437, 14.894], [-4.584, 5.348, 14.839], [-4.709, 2.103, 14.839], [-6.699, 13.412, 14.92], [-7.124, 10.348, 14.883], [-7.157, 7.129, 14.903], [-7.476, 3.451, 14.956], [1.556, 8.369, 14.837], [1.284, 4.694, 14.922], [-10.032, 5.229, 14.961], [-0.334, 8.211, 13.261], [-0.574, 4.931, 13.264], [-0.845, 1.742, 13.365], [2.641, 9.825, 13.322], [-3.108, 9.958, 13.278], [-3.364, 6.76, 13.329], [-3.658, 3.571, 13.27], [-0.179, 11.534, 13.312], [-5.869, 11.744, 13.369], [-6.137, 8.574, 13.338], [-6.43, 5.273, 13.386], [-2.871, 13.219, 13.309], [-8.911, 10.263, 13.365], [-9.083, 6.934, 13.332], [-9.335, 3.671, 13.314], [0.751, 9.763, 10.17], [0.501, 6.508, 10.17], [0.25, 3.254, 10.17], [0.0, 0.0, 10.17], [-2.003, 11.515, 10.17], [-2.253, 8.261, 10.17], [-2.503, 5.006, 10.17], [-2.754, 1.752, 10.17], [-4.756, 13.267, 10.17], [-5.006, 10.013, 10.17], [-5.257, 6.759, 10.17], [-5.507, 3.504, 10.17], [-7.76, 11.765, 10.17], [-8.01, 8.511, 10.17], [-8.261, 5.257, 10.17], [-1.168, 9.846, 8.609], [-1.418, 6.592, 8.609], [-1.669, 3.338, 8.609], [1.836, 11.348, 8.609], [-3.922, 11.598, 8.609], [-4.172, 8.344, 8.609], [-4.422, 5.09, 8.609], [-4.673, 1.836, 8.609], [-6.675, 13.351, 8.609], [-6.926, 10.096, 8.609], [-7.176, 6.842, 8.609], [-7.426, 3.588, 8.609], [1.585, 8.094, 8.609], [1.335, 4.84, 8.609], [-10.18, 5.34, 8.609], [-0.334, 8.177, 7.034], [-0.584, 4.923, 7.034], [-0.834, 1.669, 7.034], [2.67, 9.679, 7.034], [-3.087, 9.93, 7.034], [-3.338, 6.675, 7.034], [-3.588, 3.421, 7.034], [-0.083, 11.432, 7.034], [-5.841, 11.682, 7.034], [-6.091, 8.428, 7.034], [-6.342, 5.173, 7.034], [-2.837, 13.184, 7.034], [-8.845, 10.18, 7.034], [-9.095, 6.926, 7.034], [-9.346, 3.671, 7.034]]}}], "notes_on_the_results": {"notes": ["in the second cell, the contact's top layer has distorted, by up to 0.28 Å, as in a charge density wave that fits this cell or by the sheet's pull, while the slab's bottom was held flat, so the barriers and the step in the vacuum level include any change that this makes in the contact"]}, "run_times": ["starting structure from the learned potential PET-MAD, 2 runs (130 to 140 atoms): 42 s each on 16 vCPUs (AMD EPYC).", "r²SCAN+rVV10 relaxation in our DFT code, 2 runs (130 to 140 atoms): 552 to 2,083 s each on 60 vCPUs (AMD EPYC, Intel Xeon).", "r²SCAN+rVV10 single point in our DFT code, 2 runs (130 to 140 atoms): 242 to 274 s each on 60 vCPUs (AMD EPYC).", "r²SCAN+rVV10 single points on the whole and its two parts in our DFT code (140 atoms): 528 s on 60 vCPUs (AMD EPYC).", "r²SCAN+rVV10 single points on the whole and its two parts in our DFT code (130 atoms): 322 s on 60 vCPUs (AMD EPYC)."]}